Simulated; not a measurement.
{"formula": "Ca2ZnFeSi4O12", "space_group": "C2", "property": "a calculation that gave no result", "of": {"calculation": "piezoelectricity"}, "method": {"name": "piezoelectricity, for the crystal as relaxed in r²SCAN+U (U = 2.5 eV on Fe)", "program": "dft"}, "notes": ["Perturbation theory here doesn't take r²SCAN+U with spin. So this calculation moves atoms for the vibrations and the Born charges, and takes the electronic permittivity from HSE06, or failing that from PBEsol. It also repeats the whole in PBEsol, for comparison.", "The remaining notes are on the crystal's structure and ground state.", "In our tests on oxides, the gap in r²SCAN with a U missed measured ones by 0.5 eV on average, and was about as often too wide as too narrow.", "r²SCAN+U can choose the wrong magnetic order, or give one to a crystal that really has none."], "structure": {"cell": {"a": 9.825, "b": 8.993, "c": 5.261, "beta": 105.33}, "sites": [["Ca", "2a", 0, 0, 0], ["Ca", "2b", 0, 0.5988, 0.5], ["Zn", "2a", 0, 0.3922, 0], ["Fe", "2b", 0, 0.2059, 0.5], ["Si", "4c", 0.2124, 0.705, 0.0168], ["Si", "4c", 0.2131, 0.89, 0.5185], ["O", "4c", 0.1174, 0.3891, 0.3956], ["O", "4c", 0.1186, 0.2093, 0.9032], ["O", "4c", 0.138, 0.5495, 0.9254], ["O", "4c", 0.1377, 0.0445, 0.427], ["O", "4c", 0.1491, 0.8165, 0.7543], ["O", "4c", 0.1509, 0.7782, 0.2561]], "relaxed_in": "r²SCAN+U (U = 2.5 eV on Fe)", "starting_structure": "a calculated one from the Materials Project"}, "ground_state": {"method": "r²SCAN+U", "program": "dft", "energy_above_hull_meV_per_atom": 6, "magnetic_order": "antiferromagnetic"}, "notes_on_the_results": {"notes": ["Under a small strain the magnetic atoms' orbitals changed their filling, so the response couldn't be followed."]}, "run_times": {"this_calculation": ["r²SCAN+U finite-difference Γ-point phonons with their ground state (40 atoms, 24 k-points, spin-polarised): 40 min on 16 vCPUs (AMD EPYC).", "r²SCAN+U single point with Berry-phase polarisation, 69 runs (40 atoms, 45 k-points, spin-polarised): 24 s to 1.7 min each on 16 vCPUs, summing to 90 min.", "HSE06 single point (40 atoms, 6 k-points, spin-polarised): 8.2 min on 16 vCPUs (AMD EPYC).", "HSE06 DFPT permittivity and Born charges with their ground state (40 atoms, 6 k-points, spin-polarised): 19 min on 32 vCPUs (AMD EPYC).", "Together these used 47 vCPU-hours."]}}